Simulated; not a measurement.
{"formula": "SrGeO4H2", "space_group": "I-42d", "property": "dielectric response", "method": {"name": "r²SCAN perturbation theory, at 0 K", "program": "dft", "known_error": "In our tests against measurements, in r²SCAN, electronic permittivities of main-group and closed-shell compounds were typically 4% too high (65 crystals), but no tested crystal was molecular or hydrogen-bonded."}, "notes": ["The indices and the reflectance, at normal incidence, hold well below the gap and above the vibrations, and the polarisability is by Clausius and Mossotti's relation. A single permittivity is a mean over directions, and the single index and the reflectance follow from the mean electronic permittivity. The principal indices are listed lowest first, and the birefringence is their spread.", "Tensors have x along a and y in the plane of a and b, and a Born tensor is that of the atom at its site's listed position, with a row for each direction of the field.", "The listed frequencies are harmonic, at Γ and transverse, with each degenerate set given once, and a negative one is imaginary. Stability away from Γ wasn't calculated.", "The remaining notes are on the crystal's structure and ground state.", "A real form can lie above another if it is made at high pressure or temperature. DFT can also misrank two forms, as r²SCAN puts rutile above anatase, and hcp Co above bcc.", "The gap in r²SCAN is typically 20 to 30% too narrow, by our tests."], "caution": "Some of these results are doubtful; see the notes after them.", "structure": {"cell": {"a": 7.329, "c": 6.723}, "sites": [["Sr", "4a", 0, 0, 0], ["Ge", "4b", 0, 0, 0.5], ["O", "16e", 0.0871, 0.172, 0.3438], ["H", "8d", 0.6747, 0.25, 0.125]], "relaxed_in": "r²SCAN", "starting_structure": "a calculated one from the Materials Project"}, "values": {"static_permittivity": null, "electronic_permittivity": 2.93, "ionic_permittivity": null, "refractive_index": 1.71, "principal_refractive_indices": [1.685, 1.726, 1.726], "birefringence": 0.041, "reflectance_below_the_gap": 0.069, "electronic_polarisability_Å3_per_formula_unit": 8.44, "static_permittivity_tensor": null, "electronic_permittivity_tensor": [[2.98, 0, 0], [0, 2.98, 0], [0, 0, 2.84]], "born_charges_e": [{"site": "Sr", "mean": 2.49, "tensor": [[2.42, -0.03, 0], [0.03, 2.42, 0], [0, 0, 2.63]]}, {"site": "Ge", "mean": 2.96, "tensor": [[2.94, 0.21, 0], [-0.21, 2.94, 0], [0, 0, 2.99]]}, {"site": "O", "mean": -1.87, "tensor": [[-2.35, -0.26, 0], [-0.11, -1.75, 0.3], [0.15, 0.29, -1.5]]}, {"site": "H", "mean": 1.01, "tensor": [[0.22, 0, 0], [0, 2.62, 0.36], [0, -0.06, 0.19]]}], "infrared_active_frequencies_cm-1": [-791, -705, 116, 153, 166, 190, 242, 280, 302, 339, 393, 600, 758, 784, 787, 1348, 1365, 1415], "permittivity_that_each_adds": null, "other_optical_frequencies_cm-1": [124, 172, 177, 257, 338, 374, 447, 595, 610, 751, 767, 787, 1338, 1402, 1410], "highest_polar_longitudinal_frequency_cm-1": 1419}, "ground_state": {"method": "r²SCAN", "program": "dft", "energy_above_hull_meV_per_atom": 16, "magnetic_order": "none"}, "notes_on_the_results": {"notes": ["The static permittivity is too unsure to count as a result. A vibration at Γ is imaginary, at 791i cm⁻¹, so in r²SCAN the crystal would distort, unless zero-point motion or heat holds it. The ions' response holds only at a minimum. Moving the atoms along the vibration at 791i cm⁻¹ would lower the space group to Cc or C2, or further, depending on how its components are combined. From the electrons and the real vibrations alone, the static permittivity would be 7.97 in the plane of a and b and 7.72 along c, with a mean of 7.89. That leaves out a polar vibration that came out imaginary or at zero, so a real crystal's value may be far higher for a field along that vibration's dipole.", "The lowest optical vibration's kinetic energy is 80% H and 12% O, and the highest one's 96% H.", "A proton lies in a short hydrogen bond, which harmonic vibrations describe poorly.", "The remaining notes are on the crystal's structure and ground state.", "The crystal lies 16 meV per atom above another structure of this formula, one from our own calculations in space group Cc."]}, "run_times": {"this_property": ["r²SCAN DFPT Γ-point phonons, permittivity and Born charges with their ground state (16 atoms, 4×4×4 k-mesh, further k-points of its own for the field's response): 25 s on 16 vCPUs (AMD EPYC)."]}}